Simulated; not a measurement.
{"formula": "CoNi9Cu2", "space_group": "P4/mmm", "property": "orbital make-up of the electronic states", "method": {"name": "r²SCAN, with Löwdin's projections of the states", "program": "our DFT code", "known_error": "In our tests on 61 crystals, our DFT code and VASP agreed within 0.05 eV on a centre and 1 point on a share nine times in ten, but another choice of orbitals often changes a share by 10 to 60% of itself, and typically moves a centre by 0.1 eV, or by 0.3 for an early metal's d and 0.7 for a metal's p."}, "notes": ["Our DFT code projects the states on free atoms' orbitals, made orthogonal by Löwdin's method, and our own script averages over energy, so counts and shares are approximate.", "A shell's centre is the mean energy of the middle 80% of its filled states, over all its element's atoms, and its marks are the means around their 10% and 90% points. Its count includes its share of the bonds, so a formally empty shell has one too.", "Energies are from the Fermi level, and states are counted down to −12 eV. A shell may have gaps between its marks, so its centre is a mean and needn't be a level. Weight in a distant band can pull a mark far out, and the centre too.", "Densities of states are of both spins, and are converged to about 5%, except beside narrow peaks and in dips. Those at the Fermi level are averaged over about 0.1 eV, so beside a steep edge they take in its tail.", "The rest of the states lies in shells that aren't named, such as most elements' outer s, or in no orbital, as between the atoms. Most metals' empty p shells aren't projected on, so their neighbours' counts and shares take in part of that weight.", "The remaining notes are on the crystal's structure and ground state.", "r²SCAN puts the magnetic metals Cr, Fe and Co too low in energy beside many of their compounds, so one that has been made can seem unstable, most of all where that element is among its competing phases.", "r²SCAN can give a metal moments that are too large, or that the real one lacks, and can choose the wrong order."], "structure": {"cell": {"a": 3.495, "c": 10.469}, "sites": [["Co", "1a", 0, 0, 0], ["Ni", "1c", 0.5, 0.5, 0], ["Ni", "2e", 0, 0.5, 0.5], ["Ni", "2h", 0.5, 0.5, 0.3325], ["Ni", "4i", 0, 0.5, 0.1638], ["Cu", "2g", 0, 0, 0.3332]], "relaxed_in": "r²SCAN", "starting_structure": "a calculated one from the Alexandria database"}, "values": {"filled_shells": {"Co 3d": {"electrons_per_atom": 7.7, "centre_eV": -3.28, "lower_mark_eV": -5.2, "upper_mark_eV": -1.0}, "Ni 3d": {"electrons_per_atom": 8.8, "centre_eV": -2.17, "lower_mark_eV": -4.3, "upper_mark_eV": -0.7}, "Cu 3d": {"electrons_per_atom": 9.7, "centre_eV": -3.09, "lower_mark_eV": -4.5, "upper_mark_eV": -1.2}}, "states_at_the_fermi_level_per_eV_per_atom": 0.87, "mean_states_per_eV_per_atom_in_ranges_from_the_fermi_level": {"−1.5 to 0 eV": 1.84, "−0.3 to 0 eV": 1.0, "0 to 0.3 eV": 0.94, "0 to 1.5 eV": 0.64}, "shares_at_the_fermi_level_percent": {"Ni 3d": 72, "Co 3d": 11, "Cu 3d": 5, "the rest": 12}, "states_at_the_fermi_level_per_eV_per_atom_of_its_element": {"Co 3d": 1.16, "Ni 3d": 0.83, "Cu 3d": 0.27}}, "ground_state": {"method": "r²SCAN", "program": "our DFT code", "energy_above_hull_meV_per_atom": 38, "magnetic_order": "ferromagnetic"}, "notes_on_the_results": {"notes": ["Within 1.5 eV of the Fermi level the density of states, per eV and atom and averaged over about 0.1 eV, is highest (2.65) at −1.00 eV. Within 1.5 eV of the Fermi level it is lowest (0.28) at the upper end of that range."]}, "run_times": {"this_property": ["Our DFT code, r²SCAN single point with density of states (12 atoms, 400 k-points, 2,527-point k-mesh for the density of states, spin-polarised): 79 s on 16 vCPUs (Intel Xeon)."]}}